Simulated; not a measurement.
{"formula": "Ni2HfSn", "space_group": "Fm-3m", "property": "vacancy", "of": {"defect": "Sn vacancy", "ends_as": "Ni on Sn's site beside a vacancy of Ni", "charge": 0}, "method": {"name": "r²SCAN supercell, relaxed in a fixed cell", "program": "dft", "known_error": "In 25 pure metals the vacancy's energy was 0.3 eV from the measured one on average and up to 1.1 eV off; no alloy or metallic compound was checked, and of magnetic compounds only two oxides, whose O vacancies were 0.3 and 0.9 eV too high."}, "notes": ["It is in a supercell of 64 atoms that repeats every 10.8 Å.", "In the compound the chemical potential of Sn is at most its element's, and wherever it is lower, the vacancy costs less by as much.", "The values leave out spin–orbit coupling.", "The remaining notes are on the crystal's structure and ground state.", "A real form can lie above another if it is made at high pressure or temperature. DFT can also misrank two forms, as r²SCAN puts rutile above anatase, and hcp Co above bcc."], "structure": {"cell": {"a": 6.227}, "sites": [["Ni", "8c", 0.25, 0.25, 0.25], ["Hf", "4a", 0, 0, 0], ["Sn", "4b", 0.5, 0.5, 0.5]], "relaxed_in": "r²SCAN", "starting_structure": "a measured one from the Crystallography Open Database"}, "values": {"formation_energy_with_its_atom_put_in_its_element_eV": 1.41, "the_same_with_no_atom_moved_eV": 3.46, "element_as": "grey Sn (space group Fd-3m)", "change_of_net_moment_muB": 0.0}, "ground_state": {"method": "r²SCAN", "program": "dft", "energy_above_hull_meV_per_atom": 71, "magnetic_order": "none"}, "notes_on_the_results": {"notes": ["Relaxing moves the nearest atoms: 8 Ni by between 2.58 Å inwards and 0.27 Å outwards; 6 Hf by 0.22 Å inwards on average. One Ni atom moves into the empty site and leaves its own, so the defect is an antisite beside a vacancy of Ni. The distances that shorten by 0.4 Å or more, to under 3.6 Å, are 3 Hf–Ni from 5.16 to 2.84 Å, 3 Ni–Ni from 4.40 to 2.73 Å and 1 Ni–Ni from 5.39 to 2.85 Å.", "A learned potential (PET-OMat) gave DFT its first guess. It also pushed the atoms around this vacancy to look for other minima, and the lowest that it reached in that way led DFT to the form that counts. Such a search can miss a still lower one. Also relaxed: the same site from the undistorted crystal, 1.46 eV higher (its largest move is Ni's 0.35 Å and its shortest new contact is Ni–Ni at 2.70 Å). That comparison is only on the relaxation's coarser k-points.", "The remaining notes are on the crystal's structure and ground state.", "Another structure of this formula, one from OQMD in space group P6_3/mmc, lies 25 meV per atom below the crystal."]}, "run_times": {"this_property": ["The learned potential PET-OMat, relaxations of a supercell with a vacancy (63 atoms, 1 defect position): 35 s on 16 vCPUs (AMD EPYC).", "r²SCAN relaxation in a fixed cell, 3 runs (3×3×3 k-mesh): from 49 s (63 atoms, 9 steps) to 79 s (63 atoms, 5 steps) on 16 vCPUs (AMD EPYC), summing to 3.1 min.", "r²SCAN single point, 6 runs (63 atoms): from 16 s (3×3×3 k-mesh) to 3.1 min (6×6×6 k-mesh) on 16 vCPUs (AMD EPYC), summing to 8.5 min.", "r²SCAN single point, 2 runs (4 atoms): 5 s (432 k-points) and 10 s (3,456 k-points) on 4 vCPUs (AMD EPYC).", "Together these used 3.3 vCPU-hours.", "Its runs, timed or not, include those on the perfect crystal, but not any shared ones behind its element's energy."]}}